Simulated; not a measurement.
{"formula": "ZnMoN2", "space_group": "P6_3mc", "property": "Bader charges", "method": {"name": "r²SCAN, with Bader's analysis of the density", "program": "our DFT code", "known_error": "In our tests on over 100 crystals, our DFT code's and VASP's mean charges of an element differed by 0.01 e in the median, and by about 0.3 e at most, in perchlorates, where our DFT code's match a calculation with all the electrons."}, "notes": ["Sites are numbered by element in the order of the structure's list, and are given only where an element's atoms differ by 0.05 e or more.", "A Bader charge is not an oxidation state: in a salt it's usually smaller, and in an alloy it also counts how the atoms share the space.", "Our own script averages the atoms' charges, and gives any maximum of the density on a bond between two like atoms of a non-metal or metalloid to those atoms."], "caution": "The crystal's structure or ground state is in some doubt; see the notes after the results.", "structure": {"cell": {"a": 2.915, "c": 11.409}, "sites": [["Zn", "2b", "1/3", "2/3", 0], ["Mo", "2b", "1/3", "2/3", 0.2294], ["N", "2b", "1/3", "2/3", 0.6125], ["N", "2b", "1/3", "2/3", 0.8355]], "relaxed_in": "r²SCAN", "starting_structure": "a calculated one from the Materials Project"}, "values": {"mean_charges_e": {"Zn": 1.07, "Mo": 1.73, "N": -1.4}, "charges_of_unlike_sites_e": {"N1": -1.47, "N2": -1.33}, "mean_basin_volumes_Å3": {"Zn": 10.3, "Mo": 10.6, "N": 10.6}}, "ground_state": {"method": "r²SCAN", "program": "our DFT code", "energy_above_hull_meV_per_atom": 8, "magnetic_order": "none"}, "notes_on_the_results": {"notes": ["The remaining notes are on the crystal's structure and ground state.", "In r²SCAN, a gap as narrow as this crystal's is often half the real one, or less."]}, "run_times": {"this_property": ["Our DFT code, r²SCAN single point with Bader charges (8 atoms, 1,445 k-points): 10 s on 4 vCPUs (AMD EPYC)."]}}